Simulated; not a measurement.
{"formula": "Rb3AgCd2F9", "space_group": "P-3m1", "property": "magnetic ordering temperature, exchange couplings and magnons", "method": {"name": "r²SCAN linear response, with a classical Monte Carlo", "program": "The DFT code and UppASD 6.0.2"}, "notes": ["These values belong to the calculated collinear order, which may well not be the real one, and another order would have others.", "The spins are turned slightly, with all the electrons free to relax, and the energy is mapped on E = −Σ J e·e over pairs of unit vectors, so a positive J favours parallel spins.", "The Curie–Weiss temperature is much rougher than an ordering temperature, and can have the wrong sign where couplings compete.", "A coupling's neighbours are the number of such pairs that an atom of its first site has, on average.", "The remaining notes are on the crystal's structure and ground state.", "Without a U, r²SCAN can turn an insulating oxide or halide with moments into a metal.", "r²SCAN can give a metal moments that are too large, or that the real one lacks, and can choose the wrong order."], "caution": "Some of these results are doubtful; see the notes after them.", "structure": {"cell": {"a": 6.222, "c": 7.631}, "sites": [["Rb", "1a", 0, 0, 0], ["Rb", "2d", "1/3", "2/3", 0.3388], ["Ag", "1b", 0, 0, 0.5], ["Cd", "2d", "1/3", "2/3", 0.8337], ["F", "3e", 0.5, 0, 0], ["F", "6i", 0.1676, 0.8324, 0.6663]], "relaxed_in": "r²SCAN", "starting_structure": "a calculated one from the Alexandria database"}, "values": {"curie_temperature_K": 116, "mean_field_temperature_K": 218, "curie_weiss_temperature_K": 218, "model_keeps_the_order": true, "magnon_bandwidth_meV": 178, "mean_spins_with_what_they_induce_μB": {"Ag": 1.01}, "chief_couplings": [{"pair": "Ag–Ag", "distance_Å": 6.22, "neighbours": 6, "J_meV": 9.8}, {"pair": "Ag–Ag", "distance_Å": 9.85, "neighbours": 12, "J_meV": 0.09}, {"pair": "Ag–Ag", "distance_Å": 10.78, "neighbours": 6, "J_meV": -0.43}]}, "ground_state": {"method": "r²SCAN", "program": "dft", "energy_above_hull_meV_per_atom": 27, "magnetic_order": "ferromagnetic", "kind_of_order_is_decided_in_this_method": false}, "notes_on_the_results": {"notes": ["An oxide or a halide without a gap is often a false metal, whose couplings can be far from the real crystal's.", "In this calculation it is a metal. Divalent silver is like divalent copper, for which KCuF₃ came out over four times too warm, and it has hardly been tested here.", "All of one atom's couplings add up to: Ag +56.4 meV. The model fades them out between 12 and 24 Å, and each sum is of the faded ones, though the chief couplings are given whole.", "In the model this order is stable against every small turn, so no spiral, canting or other order lies lower.", "In one direction its order has next to no stiffness, since its layers or chains are hardly coupled or since couplings cancel, and a lone layer or chain of such spins never quite orders. So the Monte Carlo's figure is only an estimate: the temperature at which the order spreads across the finite sample that was simulated, or across one of its layers. Whether and where the real crystal orders would depend on its anisotropy and on quantum fluctuations, which are left out.", "The magnons are from linear spin-wave theory without anisotropy, and the stiffness D of ħω = Dq² is 275 meV Å², the geometric mean of three principal values that run from 23 to 940. That is an exchange stiffness A of 0.43 pJ/m. But the long waves depend too much on distant couplings for that to be given as a value. The higher magnons would be broadened by the electrons' spin flips. The model holds these small moments at a fixed size, so its magnons may be far off.", "The response is on a k-mesh of 448 points, with a smearing of 0.1 eV.", "Moments this small change their size as they turn, which the model leaves out, so the temperatures may be wrong by a factor of two or more.", "A metal's distant couplings converge slowly. In our test on 142 metals of up to 16 atoms, by the force theorem, a k-mesh 1.5 times as fine, with the couplings faded out by 36 Å, changed the mean-field temperature by a median 1%. It changed those stiffnesses and magnon speeds that we would give as values by a median 3%, and one in ten by over 14%, and it reversed the order's stability against small turns in 9 of the metals.", "The remaining notes are on the crystal's structure and ground state.", "The magnetic order is undecided, since the lowest states are too close to rank with confidence.", "The Ag ions lie on a symmetry axis and, by a rough count from the net moment, may have their d level partly filled. Uniform strains that split it led to no clearly lower state, but no run started from a Jahn–Teller distortion that alternates from ion to ion. So r²SCAN could have missed a gap that needs such a distortion, or an order of the orbitals or charges.", "The ground state's Fermi level lies about 0.2 eV below a gap of about 2.8 eV, with 1 hole between them for every 15 atoms."]}, "run_times": {"this_property": ["r²SCAN single point (15 atoms, 72 k-points, spin-polarised, light settings): 57 s on 4 vCPUs (Intel Xeon).", "r²SCAN single point with exchange couplings (15 atoms, 448 k-points, spin-polarised): 9.0 min on 8 vCPUs (Intel Xeon).", "UppASD, classical Heisenberg Monte Carlo temperature scan with the model's ground state and spin waves (1 spin and 120 couplings per cell, supercells of some thousands of spins): 3.3 min on 2 vCPUs (AMD EPYC).", "Together these used 82 vCPU-minutes."]}}